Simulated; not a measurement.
{"formula": "Nd2Al3Ge4", "space_group": "Cmce", "property": "optical response and colour of a metal", "method": {"name": "r²SCAN", "program": "our DFT code", "known_error": "In our tests on 21 metals, its reflectance near 633 nm missed the measured one by 4 percentage points in the median, but by 19 to 28 in copper, TiN and AuAl₂, and in an earlier test by 38 in VN."}, "notes": ["The spectrum is that of independent particles, without local fields or spin–orbit coupling. The free electrons' damping isn't calculated, but taken as 0.1 eV. The transitions between bands are smeared by 0.1 eV, and their lifetimes, which would smooth peaks and dips, are left out.", "A reflectance is a flat surface's at normal incidence, and the colour is that of its mirror reflection in daylight. They and ε are means over polarisations. The film is free-standing and has that mean ε, and the sunlight is AM1.5G. The sphere is far smaller than the wavelength, and a value for a range is a mean over photon energy.", "The 4f electrons of Nd are held in the core, so every transition from or to them is missing.", "The lowest plasmon is taken as the first energy at which ε₁ rises through zero with an ε₂ under 2, or under 5 if that zero is sharp. The strongest peak of energy loss can lie far higher. Over 8 eV ε₁ often grazes zero, so the plasmon can be many eV wide, and another zero could have counted. Its energy hasn't been tested against measurement.", "The remaining notes are on the crystal's structure and ground state.", "Nd is calculated as trivalent, with its 4f electrons held in the core, so their moment and levels are left out. Its PAW file is pslibrary's, regenerated with an added f projector that was set by agreement with VASP."], "structure": {"cell": {"a": 6.108, "b": 14.945, "c": 7.948}, "sites": [["Nd", "8f", 0, 0.1141, 0.418], ["Al", "4a", 0, 0, 0], ["Al", "8e", 0.25, 0.2843, 0.25], ["Ge", "8e", 0.25, 0.4527, 0.25], ["Ge", "8f", 0, 0.1872, 0.0535]], "relaxed_in": "r²SCAN", "starting_structure": "a calculated one from the Materials Project"}, "values": {"unscreened_plasma_energy_of_free_electrons_eV": 3.54, "least_unscreened_plasma_energy_over_polarisations_eV": 2.09, "polarisation_of_plasmon_and_onset": "along a", "lowest_plasmon_eV": 15.32, "interband_onset_eV": null, "reflectance_percent": {"450 nm": 61, "550 nm": 62, "633 nm": 62, "650 nm": 62}, "permittivity_at_633_nm": {"ε1": 1.3, "ε2": 35}, "interband_ε2": {"0.5 eV": 45, "0.75 eV": 39, "1 eV": 43, "1.25 eV": 44, "1.5 eV": 42, "2 eV": 34, "3 eV": 23, "5 eV": 8.3}, "colour_CIELAB": {"L*": 83, "a*": 0, "b*": 1, "C*": 1}, "sunlight_absorbed_by_an_opaque_piece_percent": 37, "daylight_through_a_10_nm_film_percent": 13, "width_of_hyperbolic_range_eV": 0.0, "absorption_of_a_small_sphere_in_water_um2_per_um3": {"400 to 700 nm": 9.4, "700 to 1350 nm": 3.1}, "mean_interband_ε2_from_800_to_2500_nm": 42}, "ground_state": {"method": "r²SCAN", "program": "our DFT code", "energy_above_hull_meV_per_atom": 55, "magnetic_order_without_4f_moments": "none"}, "notes_on_the_results": {"notes": ["The free electrons' plasma energy is 3.54 eV (4.9 along a, 2.1 along b and 3.0 along c). The plasmon is given for light polarised along a, where the crystal conducts best. With the transitions between bands, the lowest plasmon lies at 15.32 eV, where that polarisation's ε₁ rises through zero and ε₂, with the free electrons' part, is 0.18.", "For light polarised along a, the ε₂ of the transitions between bands is already over 1 at 0.3 eV, the lowest energy that is looked at, so no onset is given. A clear window, in which it stays under 1 just above the plasmon, is looked for only where the plasmon lies under 5 eV.", "At 633 nm, by axis, ε is −1.4 + 28i along a, 10 + 39i along b and −4.7 + 38i along c. Depending on the polarisation, it reflects 60% along a, 61% along b and 65% along c, a contrast of 6 points by the unrounded values.", "The absorption of a small sphere of it in water has no strong, clear peak between 0.5 and 5 eV, but rises to 53 μm² per μm³ by 5 eV. The sphere's plasmon needs ε₁ near −3.5 and a small ε₂.", "From 0.3 eV, the lowest energy that is looked at, to 2.22 eV, ε₁ is negative for one polarisation and positive for another. But to count as hyperbolic it has to be larger in size than ε₂ in both, and no such range is 0.05 eV wide. Within that stretch it comes nearest at 0.63 eV, where ε is −43 + 49i along a, 29 + 34i along b and 28 + 49i along c."]}, "run_times": {"this_property": ["Our DFT code, r²SCAN single point with independent-particle optics (18 atoms, 160 k-points, 124 empty bands): 34 min on 16 vCPUs (AMD EPYC)."]}}